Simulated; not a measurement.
{"formula": "TlCr3O8", "space_group": "C2/m", "property": "relaxed structure and formation energy", "method": {"name": "r²SCAN+U (U = 1 eV on Cr)", "program": "our DFT code", "known_error": "On oxides and halides with a U in our tests, it missed measured formation enthalpies by 0.03 eV per atom and volumes by 1% on average. Its competing phases and elements may have used any of our builds. Put on one zero, their energies agreed within 0.13 meV per atom in nine of ten, but about one magnetic run in fifty ended in another state."}, "notes": ["A learned potential took the relaxation's first steps, and DFT finished it. No distortion of lower symmetry was looked for, except any that an order of spins or orbitals brings, so the crystal may be unstable against one.", "The values with spin–orbit coupling rest on a further run, with no atom moved and the spins started along c. All the others leave it out. In our tests on six compounds, our DFT code and VASP differed by 0.01 eV per atom on average in the coupling's effect on the formation energy.", "The hull is built from a list of measured and predicted phases of these elements, in the same method. Most of those were relaxed by a learned potential and then loosely by DFT, which in a few left the potential's cell as it was.", "The energies of the metals with a U, and of O₂, F₂ and Cl₂, each have a shift that is fitted to measured formation enthalpies.", "A label such as Cr1 counts that element's sites, in the structure's order.", "The formation energy is relative to hcp Tl, Cr's fitted energy and O₂'s fitted energy.", "The relaxed crystal is itself among the listed phases, one from the Materials Project.", "Its gap is called direct or indirect in the zone of the magnetic cell, which is twice as large as the crystal's primitive cell and folds its bands.", "In our tests on oxides, the gap in r²SCAN with a U missed measured ones by 0.5 eV on average, and was about as often too wide as too narrow.", "r²SCAN+U can choose the wrong magnetic order, or give one to a crystal that really has none."], "values": {"formation_energy_eV_per_atom": -1.771, "energy_above_hull_meV_per_atom": 0, "band_gap_eV": 1.89, "gap_is_direct": false, "least_direct_gap_eV": 1.94, "density_g_per_cm3": 4.44, "volume_Å3_per_atom": 15.22, "magnetic_order": "antiferromagnetic", "kind_of_order_is_decided_in_this_method": true, "net_moment_μB_per_formula_unit": 0.0, "formation_energy_with_spin_orbit_eV_per_atom": -1.754, "band_gap_with_spin_orbit_eV": 1.88, "dimensions_of_bonding": 3, "is_polar": false, "nearest_neighbours_Å": {"Cr–O": 1.6, "Tl–O": 2.85}, "neighbours": {"Tl": "10 O (4 at 2.85, 2 at 2.99 and 4 at 3.20 Å)", "Cr1": "6 O (2 at 1.94 and 4 at 1.96 Å) [CrO₆ octahedron]", "Cr2": "4 O (1 at 1.60, 1 at 1.64 and 2 at 1.67 Å) [CrO₄ tetrahedron]", "O1": "2 Cr at 1.64 and 1.94 Å (150° apart)", "O2": "1 Cr at 1.60 Å and 3 Tl (1 at 2.99 and 2 at 3.20 Å)", "O3": "2 Cr at 1.67 and 1.96 Å (137° apart) and 1 Tl at 2.85 Å"}, "shortest_distances_of_other_pairs_Å": {"Cr–Cr": 3.37, "Tl–Cr": 3.68}, "lowest_mixture_of_other_formulas": [{"formula": "CrO2", "space_group": "P4_2/mnm", "share_of_atoms": 0.5, "formation_energy_eV_per_atom": -2.077, "structure_is_from": "the Materials Project"}, {"formula": "TlCrO4", "space_group": "Pnma", "share_of_atoms": 0.5, "formation_energy_eV_per_atom": -1.44, "structure_is_from": "the Materials Project"}], "energy_above_that_mixture_meV_per_atom": -12}, "structure": {"cell": {"a": 8.621, "b": 5.455, "c": 7.803, "beta": 95.6}, "sites": [["Tl", "2a", 0, 0, 0], ["Cr", "2c", 0, 0, 0.5], ["Cr", "4i", 0.3749, 0, 0.7005], ["O", "4i", 0.2243, 0, 0.5558], ["O", "4i", 0.3235, 0, 0.892], ["O", "8j", 0.0182, 0.249, 0.3228]], "relaxed_in": "r²SCAN+U (U = 1 eV on Cr)", "before_relaxation": {"source": "a calculated one from the Materials Project", "space_group": "C2/m", "cell": {"a": 8.586, "b": 5.456, "c": 7.758, "beta": 95.62}, "sites": [["Tl", "2a", 0, 0, 0], ["Cr", "2c", 0, 0, 0.5], ["Cr", "4i", 0.3755, 0, 0.7012], ["O", "4i", 0.2237, 0, 0.5544], ["O", "4i", 0.3234, 0, 0.8951], ["O", "8j", 0.0166, 0.248, 0.322]]}}, "notes_on_the_results": {"notes": ["Through its 10 O, Tl shares edges with 6 Tl and 6 Cr, and corners with 2 Cr. Through its 6 O, Cr1 shares edges with 2 Tl, and corners with 6 Cr (Cr–O–Cr 137 to 150°). Through its 4 O, Cr2 shares edges with 2 Tl, and corners with 1 Tl and 3 Cr (Cr–O–Cr 137 to 150°).", "Learned potentials relaxed some other structures of this formula and put them higher, and DFT didn't calculate them. The nearest is in space group P2_1/m, and is estimated to lie about 110 meV per atom higher.", "Occupations of the d shells' natural orbitals, out of 1 for each spin, with U = 1 eV on Cr: Cr1, majority 0.96, 0.95, 0.94, 0.30 × 2 and minority 0.24 × 2, 0.10, 0.09 × 2; Cr2, majority 0.45 × 2, 0.44, 0.43, 0.42 and minority 0.44 × 2, 0.43, 0.42, 0.39."]}, "run_times": {"relaxation_and_ground_state": ["Our DFT code, r²SCAN+U single point, 8 runs: from 9 s (12 atoms, 48 k-points, light settings) to 24 s (24 atoms, 24 k-points, spin-polarised, light settings) on 4 vCPUs (Intel Xeon), summing to 2.2 min.", "Our DFT code, r²SCAN+U single point, 2 runs (24 atoms, spin-polarised, light settings): 11 s (36 k-points) and 12 s (32 k-points) on 16 vCPUs (Intel Xeon).", "Our DFT code, r²SCAN+U relaxation, 2 runs (12 atoms, spin-polarised): 57 s (240 k-points, 2 steps) and 86 s (48 k-points, 8 steps) on 4 vCPUs.", "Our DFT code, r²SCAN+U relaxation, 2 runs (spin-polarised): 8 s (12 atoms, 240 k-points, 2 steps) and 44 s (24 atoms, 120 k-points, 5 steps) on 16 vCPUs.", "Our DFT code, r²SCAN+U single point with band energies (24 atoms, 120 k-points, bands at 107 k-points, spin-polarised): 48 s on 16 vCPUs (AMD EPYC).", "Our DFT code, r²SCAN+U single point with band energies (24 atoms, 120 k-points, bands at 67 k-points, spin-polarised): 4 s on one H100 GPU.", "Our DFT code, r²SCAN+U single point with band energies (24 atoms, 16 k-points, bands at 13 k-points, spin-polarised): 17 s on 4 vCPUs (Intel Xeon 6975P-C).", "Our DFT code, r²SCAN+U+SOC single point with band energies (24 atoms, 16 k-points, bands at 13 k-points): 2.0 min on 4 vCPUs (Intel Xeon 6975P-C).", "Together these used 60 vCPU-minutes and 4 s of an H100."]}}